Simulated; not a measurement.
{"formula": "Zr2SeS3", "space_group": "C2/m", "property": "point defect", "of": {"defect": "Se on S's site", "site": ["S", "4i", 0.1314, 0, 0.1949]}, "method": {"name": "r²SCAN+rVV10 supercell at one k-point, searched from several starting structures in PBEsol, corrected for its size, and set against HSE06's band edges", "program": "VASP 6.6.1, with our DFT code for the band edges and the permittivity, and pydefect 0.10.1 for the correction"}, "notes": ["Charges from +2 to −2 were calculated, in a supercell of 48 atoms whose images lie 9.8 Å apart. There, at one mean-value k-point, away from Γ, VASP relaxed 17 defect structures with PBEsol, and then, with r²SCAN+rVV10, the best at each charge that the defect held. A relaxation stops, often at its first step in the second functional, once it is predicted to gain under 4 meV more in the first or 8 meV in the second, and that gain is counted. One that runs out of steps may have up to 50 meV left. The size correction (after Kumagai and Oba) uses a static permittivity of 5 to 46 by axis. Of three sites it is on the one that is lowest at a charge of 0, by 0.00 and 0.01 eV in PBEsol. Its other charges were started only there, and on another site its levels may differ.", "An electron that might trap itself beside it wasn't sought. Only the nearest neighbours are listed, so longer bonds may be left out."], "caution": "The crystal's structure or ground state is in some doubt; see the notes after the results.", "structure": {"cell": {"a": 16.075, "b": 3.707, "c": 12.832, "beta": 130.54}, "sites": [["Zr", "4i", 0.2457, 0, 0.1206], ["Zr", "4i", 0.2528, 0, 0.626], ["Se", "4i", 0.1209, 0, 0.6865], ["S", "4i", 0.1314, 0, 0.1949], ["S", "4i", 0.3677, 0, 0.0549], ["S", "4i", 0.3662, 0, 0.5518]], "relaxed_in": "r²SCAN+rVV10", "starting_structure": "a calculated one from the Alexandria database"}, "values": {"host_band_gap_eV": 1.34, "stable_charges": [0], "transition_levels": [], "formation_energy_with_fermi_level_at_valence_band_top_eV": {"0": 0.0}, "formation_energy_with_fermi_level_in_mid_gap_eV": 0.0, "growth_for_these_energies": {"favours_the_defect": "most", "chemical_potentials_from_elements_at_0_K_eV": {"Se": -0.27, "S": -0.61}, "in_equilibrium_with": ["the phases into which the crystal would decompose, in its place", "solid ZrS₂ from the Materials Project", "solid ZrSe₂ from the Materials Project"]}}, "ground_state": {"method": "r²SCAN+rVV10", "program": "our DFT code", "energy_above_hull_meV_per_atom": 10, "magnetic_order": "none"}, "notes_on_the_results": {"notes": ["Aligned by the mean electrostatic potential, HSE06's valence-band top lies 0.24 eV below r²SCAN+rVV10's, and its conduction-band bottom 0.18 eV above r²SCAN+rVV10's, whose gap is 0.92 eV with the supercell's settings. Unless it is said below, a deep level stays put while those edges move, so its depth changes by that edge's shift.", "The defect is neutral at every Fermi level, with no level in the gap.", "At a charge of 0, it has 3 Zr at 2.70 Å, where S had 3 Zr at 2.57 Å.", "These energies put the crystal 10 meV per atom above its competing phases of other formulas, which is within the functional's error, so it is taken as level with them, which narrows the chemical potentials' range or fixes them.", "The remaining notes are on the crystal's structure and ground state.", "At its size, the gap in r²SCAN+rVV10 is typically 20 to 40% too narrow, by our tests, and can be under half the real one."], "on_the_method": {"known_error": "This sort of defect wasn't checked systematically, but donors' levels deeper than 0.1 eV were 0.4 eV from measured ones on average, and anion vacancies' 0.6 eV; formation energies were 0.5 eV off for Schottky and Frenkel pairs, nearly all in halides, and a like calculation of neutral oxygen vacancies was 0.8 eV off."}}, "run_times": {"this_property": ["Our DFT code, r²SCAN single point, 2 runs (12 atoms): 14 s (36 k-points) and 24 s (135 k-points) on 4 vCPUs (AMD EPYC).", "Our DFT code, r²SCAN single point with band energies, 2 runs (12 atoms, 80 k-points): 9 s (bands at 69 k-points) and 15 s (bands at 157 k-points) on 16 vCPUs (AMD EPYC).", "Our DFT code, HSE06 single point with band energies (12 atoms, 60 k-points, bands at 4 k-points): 2.8 min on 16 vCPUs (AMD EPYC).", "Our DFT code, r²SCAN single point with band energies (12 atoms, 81 k-points, bands at 4 k-points): 12 s on 4 vCPUs (AMD EPYC).", "Our DFT code, r²SCAN DFPT Γ-point phonons, permittivity and Born charges with their ground state (12 atoms, 80 k-points, 320-point k-mesh for the density and further k-points of its own for the field's response): 2.5 min on 16 vCPUs (AMD EPYC).", "pydefect, finite-size charge corrections, 12 runs: 3 s each on 4 vCPUs (AMD EPYC), summing to 36 s.", "Its runs, timed or not, include those on the perfect crystal, and any on an element, but not those behind its hull of competing phases."]}}